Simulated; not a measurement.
{"formula": "K3Sb", "space_group": "Fm-3m", "property": "point defect", "of": {"defect": "interstitial K"}, "method": {"name": "r²SCAN+rVV10 supercell at one k-point, searched from several starting structures in PBEsol, corrected for its size, and set against HSE06's band edges", "program": "VASP 6.6.1, with our DFT code for the band edges and the permittivity, and pydefect 0.10.1 for the correction"}, "notes": ["The band edges are HSE06's, by our DFT code, 1.5 eV apart. Aligned by the mean electrostatic potential, HSE06's valence-band top lies 0.19 eV below r²SCAN+rVV10's, and its conduction-band bottom 0.11 eV below r²SCAN+rVV10's, whose gap is 1.39 eV with the supercell's settings. These values leave out spin–orbit coupling, which narrows the ground state's gap by 0.13 eV. Unless it is said below, a deep level stays put while those edges move, so its depth changes by that edge's shift.", "Only its likeliest places were calculated, so a lower one may have been missed.", "The remaining notes are on the crystal's structure and ground state.", "The gap in r²SCAN+rVV10 is typically 20 to 30% too narrow, by our tests.", "With spin–orbit coupling a gap in r²SCAN+rVV10 is usually too narrow, so it needn't be nearer the real one than the gap without."], "caution": "Some of these results are doubtful; see the notes after them.", "structure": {"cell": {"a": 8.382}, "sites": [["K", "4a", 0, 0, 0], ["K", "8c", 0.25, 0.25, 0.25], ["Sb", "4b", 0.5, 0.5, 0.5]], "relaxed_in": "r²SCAN+rVV10", "starting_structure": "a measured one from the Crystallography Open Database"}, "values": {"stable_charges": null, "transition_levels": null, "formation_energy_with_fermi_level_at_valence_band_top_eV": null, "formation_energy_with_fermi_level_in_mid_gap_eV": null}, "ground_state": {"method": "r²SCAN+rVV10", "program": "our DFT code", "energy_above_hull_meV_per_atom": 0, "magnetic_order": "none"}, "notes_on_the_results": {"notes": ["Charges from +1 to −1 were calculated, in a supercell of 48 atoms whose images lie 11.9 Å apart. There, at one mean-value k-point, away from Γ, VASP relaxed two defect structures with PBEsol, and then, with r²SCAN+rVV10, the best at each charge that the defect held. A relaxation stops, often at its first step in the second functional, once it is predicted to gain under 4 meV more in the first or 8 meV in the second, and that gain is counted. One that runs out of steps may have up to 50 meV left. The size correction (after Kumagai and Oba) uses a static permittivity of 14.3.", "The defect's levels aren't settled, since at a charge of +1 and −1 the whole cell rearranged.", "These further numbers aren't settled. A state at a charge of +1 isn't counted, since the whole cell rearranged. r²SCAN+rVV10 has only that state, and so no level. The formation energy in mid-gap is then 1.22 eV, under the conditions of growth that favour the defect most.", "Another form of this crystal is 1 meV per atom lower, so this one may be unstable to a distortion that this supercell can't hold."], "on_the_method": {"known_error": "This sort of defect wasn't checked systematically, but donors' levels deeper than 0.1 eV were 0.4 eV from measured ones on average, and anion vacancies' 0.6 eV; formation energies were 0.5 eV off for Schottky and Frenkel pairs, nearly all in halides, and a like calculation of neutral oxygen vacancies was 0.8 eV off."}}, "run_times": {"this_property": ["Our DFT code, r²SCAN single point, 2 runs (4 atoms): 6 s (4×4×4 k-mesh) and 6 s (7×7×7 k-mesh) on 4 vCPUs (AMD EPYC).", "Our DFT code, r²SCAN single point with band energies, 2 runs (4 atoms, 4×4×4 k-mesh): 5 s (bands at 2 k-points) and 7 s (bands at 32 k-points) on 4 vCPUs (AMD EPYC).", "Our DFT code, HSE06 single point (4 atoms, 5×5×5 k-mesh): 11 s on 16 vCPUs (AMD EPYC).", "Our DFT code, r²SCAN single point with band energies (4 atoms, 5×5×5 k-mesh, bands at 4 k-points): 5 s on 4 vCPUs (AMD EPYC).", "Our DFT code, r²SCAN DFPT Γ-point phonons, permittivity and Born charges with their ground state (4 atoms, 6×6×6 k-mesh, further k-points of its own for the field's response): 28 s on 4 vCPUs (AMD EPYC).", "pydefect, finite-size charge corrections, 3 runs: 2 s each on 4 vCPUs (Intel Xeon), summing to 6 s.", "Its runs, timed or not, include those on the perfect crystal, and any on an element, but not those behind its hull of competing phases."]}}